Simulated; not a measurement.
{"step": "NH3* + I* → NH2* + HI*", "face": "NiAl(100)", "about": "Part of a network of reactions for the thermal atomic layer deposition of NiAl on itself. The slab was cut from the crystal at rev-vdW-DF2's lattice (a = 2.881 Å), and is 8.6 Å thick, with its lowest 57% of atoms held and Al outermost. In rev-vdW-DF2 its surface energy is 26% above that of the lowest face that was tried, (110), at chemical potentials midway between those of the film's equilibria with its two neighbouring solids. In rev-vdW-DF2's tests of this slab with Cl, CO and an adatom, a finer k-mesh than the energies' moved an energy of adsorption by up to 0.02 eV (1.4%), a wider cell (where the site was the same) by 0.007 eV (0.4%), and more held layers by 0.03 eV (1.9%), where the percentages are of those energies' mean size.", "method": "Plane-wave PAW DFT in our DFT code. rev-vdW-DF2 made the structures and vibrations, from starts that learned potentials proposed, and r²SCAN+rVV10, optB88-vdW and RPBE are single points on those structures. optB88-vdW is close kin to rev-vdW-DF2, so their agreement shows little, and RPBE has no dispersion, so it binds large fragments too weakly. A star marks what is adsorbed. Each fragment is alone in its cell on a clean face, where a film that grows is crowded and rough. Energies are electronic, with no zero-point energy unless they say so. The slab is Al48Ni36, with its lowest 48 atoms held, in a cell of 1.00 nm² by 25 Å, with a dipole correction. Its k-mesh is 2×2 shifted for structures and 3×3 shifted for energies, which are extrapolated from a Gaussian smearing of 0.2 eV. Each energy had a search for lower electronic states. rev-vdW-DF2's also tested for a magnet, and the other methods have spin only where it found one. Wavenumbers are with the slab held still, so by the reduced mass the stretch of a bond to one of its atoms is too low, by up to about half where that atom is much the lighter. Reactants and products are each at their lowest found, and apart, from runs that aren't among those timed here. Atoms count as bonded within 1.22 times the sum of their covalent radii plus 0.1 Å, and hollows of different stacking aren't told apart.", "search": "The learned potential PET-MAD began 36 scans and 80 guesses with the bonds half made, and refined the lowest. DFT tried 1 of the lowest paths, and a lower one may exist. Moves between sites and conformers are taken to be faster than the step. One calculator jumped between all these structures, which is the likely cause of any warning on its trajectory's energy.", "known_errors": ["Against 15 barriers of small molecules on Ru, Rh, Ir and NiAl, derived from measurements (three are those of functionals that match molecular beams, one of them RPBE), the mean absolute error was 0.41 eV (46% of the mean size) in rev-vdW-DF2, 0.50 (55%) in r²SCAN+rVV10, 0.35 (39%) in optB88-vdW and 0.16 (18%) in RPBE. On average rev-vdW-DF2 put the 7 from the gas 0.56 eV (77%) too low, the 5 splittings on the surface 0.29 eV (31%) too low and the 3 recombinations 0.28 eV (22%) too high. In rev-vdW-DF2, 29 differences between them of over 0.2 eV (0.87 on average) were 58% off, and 86% had the right sign. So rev-vdW-DF2 missed our pass mark (0.2 eV and 25%, with differences under 50% off and 85% right in sign). RPBE met it. Trends between faces are barely tested. No measured case had a halogen, a precursor or a large ligand, or was on Mo or a silicide.", "A random 162 steps were searched again on PET-MAD alone, about three times as hard and from another seed. In rev-vdW-DF2 its top was over 0.1 eV lower (about 14% of a typical barrier) in 24, and that much higher in 11. Only 10 of the lower ones were converged saddles that lead to the products, and those were at most 0.5 eV lower.", "As a test of the program alone, VASP made r²SCAN+rVV10 single points on the same structures for 1099 steps of smaller fragments without spin. Its barriers differed from our DFT code's by a mean 0.004 eV (0.6% of their mean size), and by at most 0.03."], "outcome": "On the lowest proposed path DFT found no saddle, and its products relaxed straight back to the reactants. The path may rise further, so the barrier is a lower bound for it. The top is no stationary point: DFT relaxed it with its reacting coordinates held where PET-MAD's path was highest, and with springs on any other bond within the adsorbate that was about to part.", "top_above_the_reactants_eV": {"rev-vdW-DF2": 2.01, "r²SCAN+rVV10": 2.18, "optB88-vdW": 1.95, "RPBE": 2.0, "range": "0.23 eV, 11% of their mean size (0.23 eV without RPBE)"}, "reaction_energy_eV": {"rev-vdW-DF2": 1.44, "r²SCAN+rVV10": 1.62, "optB88-vdW": 1.38, "RPBE": 1.4, "range": "0.24 eV, 16% of their mean size (0.24 eV without RPBE)", "signs": "agree"}, "rates": {"about": "By transition-state theory, at kT/h over the highest in free energy of the top and the two sides, with no tunnelling, diffusion or count of equivalent paths. Where two fragments meet, a constant is per site, and is to be multiplied by both coverages. The adsorbate's atoms vibrate harmonically on a rigid slab, with imaginary modes and those under 50 cm⁻¹ raised to that, which understates the entropy of what is loosely bound.", "forward": {"rev-vdW-DF2_zero_point_change_to_the_top_eV": -0.21, "rev-vdW-DF2_prefactor_over_the_top_at_300_°C_per_s": "1.9e+13", "log10_rate_constant_per_s": {"r²SCAN+rVV10": [-7.9, -4.1, -1.4], "optB88-vdW": [-5.4, -2.0, 0.4], "RPBE": [-5.9, -2.4, 0.0], "range_without_RPBE": [2.5, 2.1, 1.8]}}, "backward": {"rev-vdW-DF2_zero_point_change_to_the_top_eV": -0.04, "rev-vdW-DF2_prefactor_over_the_top_at_300_°C_per_s": "3.0e+13", "log10_rate_constant_per_s": {"rev-vdW-DF2": [7.7, 8.8, 9.5], "r²SCAN+rVV10": [7.8, 8.9, 9.6], "optB88-vdW": [7.8, 8.9, 9.6], "RPBE": [7.5, 8.6, 9.4]}}}, "in_rev-vdW-DF2": {"apart": {"NH3*": "N to 1 Al", "I*": "I to 2 Al", "HI*": "no bond to the slab", "NH2*": "N to 2 Al"}, "along_the_path": {"before": {"eV_against_the_top_on_the_structures_mesh": -2.05, "parting_N1–H4_Å": 1.04, "forming_H4–I5_Å": 2.78, "bonded": "N to 1 Al; I to 1 Al"}, "top": {"eV_against_the_top_on_the_structures_mesh": 0.0, "parting_N1–H4_Å": 2.63, "forming_H4–I5_Å": 1.61, "bonded": "N to 1 Al; I to 1 Al"}}, "at_the_top": {"bonds_to_the_slab_Å": {"N1–Al(s)": [1.85], "I5–Al(s)": [2.93]}, "own_bonds_Å": {"N1–H2": 1.02, "N1–H3": 1.02, "H4–I5": 1.61}, "bader_charge_e": -0.86, "bader_charges_e": {"N1": -1.47, "H2": 0.34, "H3": 0.34, "H4": -0.02, "I5": -0.05}, "work_function_eV": {"clean": 4.22, "with_it": 3.72}, "largest_move_of_a_slab_atom_Å": 0.2, "structure_Å": "N1 0.00 0.00 2.05; H2 0.73 0.50 2.57; H3 -0.88 0.09 2.57; H4 0.55 -2.38 3.01; I5 0.75 -3.98 2.88; Al(s) -0.02 0.07 0.20; Al(s) 0.76 -3.86 -0.04"}}, "run_times": ["a search for a fragment's poses with the learned potential PET-MAD (88 atoms): 83 s on 16 vCPUs (AMD EPYC).", "a search for a step's saddles with the learned potential PET-MAD (89 atoms): 1,988 s on 16 vCPUs (AMD EPYC).", "rev-vdW-DF2 search for a saddle and its ends in our DFT code, with the learned potential PET-MAD choosing the steps (89 atoms): 1,131 s on 16 vCPUs (Intel Xeon).", "rev-vdW-DF2 relaxation of a slab in our DFT code (84 atoms): 53 s on 16 vCPUs (Intel Xeon).", "rev-vdW-DF2 single point on a slab in our DFT code, with a search for lower electronic states, 3 runs (84 to 89 atoms): 25 to 516 s each on 16 vCPUs (AMD EPYC, Intel Xeon).", "r²SCAN+rVV10 single point on a slab in our DFT code, with a search for lower electronic states, 2 runs (84 to 89 atoms): 96 to 214 s each on 16 vCPUs (AMD EPYC, Intel Xeon).", "optB88-vdW single point on a slab in our DFT code, with a search for lower electronic states, 2 runs (84 to 89 atoms): 37 to 40 s each on 16 vCPUs (AMD EPYC).", "RPBE single point on a slab in our DFT code, with a search for lower electronic states, 2 runs (84 to 89 atoms): 27 to 58 s each on 16 vCPUs (AMD EPYC, Intel Xeon).", "rev-vdW-DF2 force constants of an adsorbate by finite differences in our DFT code (89 atoms): 342 s on 16 vCPUs (AMD EPYC)."]}